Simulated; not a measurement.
{"formula": "Y5Mg16Cu5", "space_group": "Cmcm", "property": "Bader charges", "method": {"name": "r²SCAN, with Bader's analysis of the density", "program": "our DFT code", "known_error": "In our tests on over 100 crystals, our DFT code's and VASP's mean charges of an element differed by 0.01 e in the median, and by about 0.3 e at most, in perchlorates, where our DFT code's match a calculation with all the electrons."}, "notes": ["Sites are numbered by element in the order of the structure's list, and are given only where an element's atoms differ by 0.05 e or more.", "A Bader charge is not an oxidation state: in a salt it's usually smaller, and in an alloy it also counts how the atoms share the space.", "Our own script averages the atoms' charges, and gives any maximum of the density on a bond between two like atoms of a non-metal or metalloid to those atoms.", "Electrons between the atoms, as in an electride, count as an atom's unless the density has a maximum there."], "values": {"mean_charges_e": {"Y": 1.46, "Mg": 0.52, "Cu": -3.12}, "charges_of_unlike_sites_e": {"Y1": 1.52, "Y2": 1.47, "Y3": 1.41, "Mg1": 0.35, "Mg2": 0.97, "Mg3": 0.92, "Mg4": -0.5, "Mg5": 0.63, "Mg6": 0.46, "Mg7": 0.35, "Mg8": 0.33, "Mg9": 1.29, "Cu1": -3.16, "Cu2": -3.02, "Cu3": -3.19}, "mean_basin_volumes_Å3": {"Y": 18.9, "Mg": 17.1, "Cu": 39.9}}, "structure": {"cell": {"a": 4.093, "b": 19.162, "c": 28.978}, "sites": [["Y", "4c", 0, 0.1273, 0.25], ["Y", "8f", 0, 0.0876, 0.1231], ["Y", "8f", 0, 0.1038, 0.6567], ["Mg", "4c", 0, 0.3784, 0.25], ["Mg", "4c", 0, 0.7655, 0.25], ["Mg", "8f", 0, 0.0465, 0.5463], ["Mg", "8f", 0, 0.1914, 0.0112], ["Mg", "8f", 0, 0.2559, 0.1682], ["Mg", "8f", 0, 0.2783, 0.5907], ["Mg", "8f", 0, 0.3386, 0.0702], ["Mg", "8f", 0, 0.4255, 0.5323], ["Mg", "8f", 0, 0.4822, 0.6961], ["Cu", "4c", 0, 0.9717, 0.25], ["Cu", "8f", 0, 0.3351, 0.6794], ["Cu", "8f", 0, 0.4754, 0.1044]], "relaxed_in": "r²SCAN", "starting_structure": "a calculated one from the Materials Project"}, "ground_state": {"method": "r²SCAN", "program": "our DFT code", "energy_above_hull_meV_per_atom": 0, "magnetic_order": "none"}, "run_times": {"this_property": ["Our DFT code, r²SCAN single point with Bader charges (52 atoms, 80 k-points): 2.4 min on 16 vCPUs (AMD EPYC)."]}}